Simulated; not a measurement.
{"material": "Ge/Si₀.₃₇₅Ge₀.₆₂₅ on Si(001)", "family": "junctions of silicon, germanium and tin", "design": {"substrate": "Si", "face": "001", "first": "Ge", "second": "Si0.375Ge0.625"}, "junction": "Ge/Si₀.₃₇₅Ge₀.₆₂₅ on Si(001)", "substrate": "Si", "face": "001", "method": "VASP. Each layer is strained to the substrate's lattice and relaxed in r²SCAN+rVV10. Its band edges are HSE06's, plus the shift that spin–orbit coupling gives the valence edge in r²SCAN. A superlattice of the two, relaxed in r²SCAN, lines them up. An alloy's conduction edge is the centre of its lowest unfolded valley. Its valence edge comes from the centre of its cell's three top levels, split again by the standard three-band formula, with its parents' calculated splitting under this strain and the cell's own strength of spin–orbit coupling.", "check_against_measurements": {"summary": "Against 19 measured junctions on (001), the barrier for holes missed by 0.10 eV on average, which passed narrowly. Most were measured by only one laboratory each, 17 have pure silicon as one side, and only three differ in tin, by up to 10%. The four barriers for electrons all join silicon to alloys with at most 35% germanium, so those in germanium-rich or tin alloys are unchecked, as are junctions of germanium with its tin alloys, the (110) face and the gaps.", "properties": {"barrier for holes": {"bar": "met", "least_change_taken_as_resolved": "0.2 eV"}, "barrier for electrons": {"bar": "missed, with only four measured junctions against the six needed, though those were 0.05 eV off on average", "least_change_taken_as_resolved": "0.2 eV"}}}, "limits": "The atoms are at rest and the interfaces abrupt. Each layer is taken as coherent and uniform, whether or not it could be grown so. This method's gaps are mostly too small, by up to about 0.3 eV in cubic III–V compounds, 0.5 in cubic II–VI ones and 0.9 in ZnO, so it can close a narrow gap that is really open. Against the centre of the top levels in cells of 256 atoms, in r²SCAN without spin–orbit coupling, an alloy's valence edge was mostly within 0.04 eV, but up to 0.12 too low in alloys of very unlike anions, whose highest, partly localised level lay up to 0.18 above it. The small cell also mixes the valleys, so the conduction edge can lie 0.3 eV above the cell's lowest level, and is then uncertain by about 0.1.", "definition": "A barrier is the step in energy that a carrier meets in passing from the first layer into the second, as the mean of the superlattice's two interfaces. For electrons it is the second layer's conduction edge less the first's, and for holes the first layer's valence edge less the second's.", "barriers_eV": {"HSE06": {"electrons": -0.169, "holes": 0.378}, "HSE06 with spin–orbit coupling": {"electrons": -0.169, "holes": 0.406}}, "alignment_as_calculated": "of type II, with electrons in the second layer and holes in the first, whose edges lie 0.29 eV apart, though its smaller barrier is near enough to zero for the method's error to change the type", "first_layer": {"material": "Ge", "cell": "four atoms", "unstrained_a_by_Vegards_law_A": 5.65, "mean_strain_in_plane_percent": -3.86, "strain_along_growth_axis_percent": 2.84, "mean_tensile_stress_in_plane_GPa": -6.5, "mean_bond_lengths_A": {"Ge–Ge": 2.408}, "band_gap_eV": {"HSE06": 0.553, "HSE06 with spin–orbit coupling": 0.455}, "HSE06_valleys_above_conduction_edge_eV": {"Δ": [-0.0, -0.0, 0.68], "L": [0.13, 0.13, 0.13, 0.13], "X": [0.23, 0.23, 0.83], "Γ": [0.62]}, "r2SCAN_splitting_of_top_two_valence_bands_eV": 0.162, "structure_before_relaxing": {"cell_A": [[3.841, 0.0, 0.0], [0.0, 3.841, 0.0], [0.0, 0.0, 5.863]], "symbols": ["Ge", "Ge", "Ge", "Ge"], "positions_A": [[0.0, 0.0, 0.733], [1.92, 0.0, 2.199], [1.92, 1.92, 3.664], [0.0, 1.92, 5.13]]}, "structure_after_relaxing": {"cell_A": [[3.841, 0.0, 0.0], [0.0, 3.841, 0.0], [0.0, 0.0, 5.81]], "symbols": ["Ge", "Ge", "Ge", "Ge"], "positions_A": [[0.0, -0.0, 0.726], [1.92, 0.0, 2.179], [1.92, 1.92, 3.632], [-0.0, 1.92, 5.084]]}}, "second_layer": {"material": "Si0.375Ge0.625", "cell": "one special quasirandom structure of 32 atoms", "unstrained_a_by_Vegards_law_A": 5.568, "mean_strain_in_plane_percent": -2.44, "strain_along_growth_axis_percent": 1.58, "mean_tensile_stress_in_plane_GPa": -4.0, "mean_bond_lengths_A": {"Ge–Ge": 2.414, "Si–Ge": 2.374, "Si–Si": 2.342}, "band_gap_eV": {"HSE06": 0.762, "HSE06 with spin–orbit coupling": 0.693}, "HSE06_valleys_above_conduction_edge_eV": {"Δ": [0.0, 0.0, 0.35], "X": [0.14, 0.14, 0.43], "L": [0.5, 0.47, 0.49, 0.51], "Γ": [1.54]}, "splitting_of_top_two_valence_bands_from_its_parents_under_this_strain_eV": 0.109, "small_cells_own_highest_level_above_the_valence_edge_eV": 0.002, "structure_before_relaxing": {"cell_A": [[7.682, 0.0, 0.0], [0.0, 7.682, 0.0], [0.0, 0.0, 11.398]], "symbols": ["Si", "Ge", "Ge", "Ge", "Ge", "Ge", "Si", "Ge", "Si", "Ge", "Si", "Ge", "Ge", "Ge", "Ge", "Ge", "Si", "Si", "Si", "Ge", "Ge", "Ge", "Ge", "Si", "Si", "Ge", "Ge", "Si", "Ge", "Si", "Ge", "Si"], "positions_A": [[0.0, 0.0, 0.712], [1.92, 0.0, 2.137], [1.92, 1.92, 3.562], [0.0, 1.92, 4.987], [0.0, 0.0, 6.411], [1.92, 0.0, 7.836], [1.92, 1.92, 9.261], [0.0, 1.92, 10.686], [0.0, 3.841, 0.712], [1.92, 3.841, 2.137], [1.92, 5.762, 3.562], [0.0, 5.762, 4.987], [0.0, 3.841, 6.411], [1.92, 3.841, 7.836], [1.92, 5.762, 9.261], [0.0, 5.762, 10.686], [3.841, 0.0, 0.712], [5.762, 0.0, 2.137], [5.762, 1.92, 3.562], [3.841, 1.92, 4.987], [3.841, 0.0, 6.411], [5.762, 0.0, 7.836], [5.762, 1.92, 9.261], [3.841, 1.92, 10.686], [3.841, 3.841, 0.712], [5.762, 3.841, 2.137], [5.762, 5.762, 3.562], [3.841, 5.762, 4.987], [3.841, 3.841, 6.411], [5.762, 3.841, 7.836], [5.762, 5.762, 9.261], [3.841, 5.762, 10.686]]}, "structure_after_relaxing": {"cell_A": [[7.682, 0.0, 0.0], [0.0, 7.682, 0.0], [0.0, 0.0, 11.312]], "symbols": ["Si", "Ge", "Ge", "Ge", "Ge", "Ge", "Si", "Ge", "Si", "Ge", "Si", "Ge", "Ge", "Ge", "Ge", "Ge", "Si", "Si", "Si", "Ge", "Ge", "Ge", "Ge", "Si", "Si", "Ge", "Ge", "Si", "Ge", "Si", "Ge", "Si"], "positions_A": [[-0.025, 0.002, 0.735], [1.931, -0.03, 2.095], [1.924, 1.925, 3.511], [-0.035, 1.922, 4.915], [0.006, 0.003, 6.367], [1.933, 0.028, 7.812], [1.95, 1.917, 9.237], [0.021, 1.92, 10.632], [0.003, 3.841, 0.717], [1.932, 3.872, 2.091], [1.949, 5.756, 3.531], [0.024, 5.759, 4.922], [-0.025, 3.837, 6.387], [1.932, 3.815, 7.813], [1.946, 5.766, 9.243], [-0.013, 5.763, 10.656], [3.866, 0.004, 0.688], [5.75, 0.023, 2.09], [5.756, 1.897, 3.484], [3.874, 1.922, 4.916], [3.835, -0.024, 6.333], [5.75, -0.008, 7.786], [5.731, 1.946, 9.206], [3.822, 1.92, 10.631], [3.839, 3.838, 0.671], [5.751, 3.815, 2.087], [5.733, 5.786, 3.507], [3.82, 5.758, 4.921], [3.866, 3.864, 6.354], [5.75, 3.848, 7.788], [5.735, 5.735, 9.213], [3.853, 5.763, 10.652]]}}, "superlattice_before_relaxing": {"cell_A": [[7.682, 0.0, 0.0], [0.0, 7.682, 0.0], [0.0, 0.0, 34.399]], "symbols": ["Ge", "Ge", "Ge", "Ge", "Ge", "Ge", "Ge", "Ge", "Ge", "Ge", "Ge", "Ge", "Ge", "Ge", "Ge", "Ge", "Ge", "Ge", "Ge", "Ge", "Ge", "Ge", "Ge", "Ge", "Ge", "Ge", "Ge", "Ge", "Ge", "Ge", "Ge", "Ge", "Ge", "Ge", "Ge", "Ge", "Ge", "Ge", "Ge", "Ge", "Ge", "Ge", "Ge", "Ge", "Ge", "Ge", "Ge", "Ge", "Si", "Ge", "Ge", "Ge", "Ge", "Ge", "Si", "Ge", "Si", "Ge", "Si", "Ge", "Ge", "Ge", "Ge", "Ge", "Si", "Si", "Si", "Ge", "Ge", "Ge", "Ge", "Si", "Si", "Ge", "Ge", "Si", "Ge", "Si", "Ge", "Si", "Si", "Ge", "Ge", "Ge", "Si", "Ge", "Si", "Ge", "Si", "Si", "Si", "Ge", "Si", "Ge", "Ge", "Si"], "positions_A": [[0.0, 0.0, 0.726], [1.92, 0.0, 2.179], [1.92, 1.92, 3.632], [0.0, 1.92, 5.084], [0.0, 0.0, 6.537], [1.92, 0.0, 7.989], [1.92, 1.92, 9.442], [0.0, 1.92, 10.895], [0.0, 0.0, 12.347], [1.92, 0.0, 13.8], [1.92, 1.92, 15.252], [0.0, 1.92, 16.705], [0.0, 3.841, 0.726], [1.92, 3.841, 2.179], [1.92, 5.762, 3.632], [0.0, 5.762, 5.084], [0.0, 3.841, 6.537], [1.92, 3.841, 7.989], [1.92, 5.762, 9.442], [0.0, 5.762, 10.895], [0.0, 3.841, 12.347], [1.92, 3.841, 13.8], [1.92, 5.762, 15.252], [0.0, 5.762, 16.705], [3.841, 0.0, 0.726], [5.762, 0.0, 2.179], [5.762, 1.92, 3.632], [3.841, 1.92, 5.084], [3.841, 0.0, 6.537], [5.762, 0.0, 7.989], [5.762, 1.92, 9.442], [3.841, 1.92, 10.895], [3.841, 0.0, 12.347], [5.762, 0.0, 13.8], [5.762, 1.92, 15.252], [3.841, 1.92, 16.705], [3.841, 3.841, 0.726], [5.762, 3.841, 2.179], [5.762, 5.762, 3.632], [3.841, 5.762, 5.084], [3.841, 3.841, 6.537], [5.762, 3.841, 7.989], [5.762, 5.762, 9.442], [3.841, 5.762, 10.895], [3.841, 3.841, 12.347], [5.762, 3.841, 13.8], [5.762, 5.762, 15.252], [3.841, 5.762, 16.705], [7.657, 0.002, 18.166], [1.931, 7.652, 19.526], [1.924, 1.925, 20.942], [7.647, 1.922, 22.346], [0.006, 0.003, 23.799], [1.933, 0.028, 25.243], [1.95, 1.917, 26.668], [0.021, 1.92, 28.063], [0.003, 3.841, 18.149], [1.932, 3.872, 19.522], [1.949, 5.756, 20.962], [0.024, 5.759, 22.353], [7.657, 3.837, 23.818], [1.932, 3.815, 25.244], [1.946, 5.766, 26.675], [7.669, 5.763, 28.087], [3.866, 0.004, 18.119], [5.75, 0.023, 19.522], [5.756, 1.897, 20.915], [3.874, 1.922, 22.347], [3.835, 7.658, 23.764], [5.75, 7.674, 25.217], [5.731, 1.946, 26.637], [3.822, 1.92, 28.062], [3.839, 3.838, 18.102], [5.751, 3.815, 19.518], [5.733, 5.786, 20.938], [3.82, 5.758, 22.352], [3.866, 3.864, 23.785], [5.75, 3.848, 25.219], [5.735, 5.735, 26.644], [3.853, 5.763, 28.084], [7.657, 0.002, 29.478], [1.931, 7.652, 30.838], [1.924, 1.925, 32.254], [7.647, 1.922, 33.658], [0.003, 3.841, 29.461], [1.932, 3.872, 30.834], [1.949, 5.756, 32.274], [0.024, 5.759, 33.665], [3.866, 0.004, 29.431], [5.75, 0.023, 30.834], [5.756, 1.897, 32.227], [3.874, 1.922, 33.659], [3.839, 3.838, 29.414], [5.751, 3.815, 30.83], [5.733, 5.786, 32.25], [3.82, 5.758, 33.664]]}, "superlattice_after_relaxing": {"cell_A": [[7.682, 0.0, 0.0], [0.0, 7.682, 0.0], [0.0, 0.0, 34.399]], "symbols": ["Ge", "Ge", "Ge", "Ge", "Ge", "Ge", "Ge", "Ge", "Ge", "Ge", "Ge", "Ge", "Ge", "Ge", "Ge", "Ge", "Ge", "Ge", "Ge", "Ge", "Ge", "Ge", "Ge", "Ge", "Ge", "Ge", "Ge", "Ge", "Ge", "Ge", "Ge", "Ge", "Ge", "Ge", "Ge", "Ge", "Ge", "Ge", "Ge", "Ge", "Ge", "Ge", "Ge", "Ge", "Ge", "Ge", "Ge", "Ge", "Si", "Ge", "Ge", "Ge", "Ge", "Ge", "Si", "Ge", "Si", "Ge", "Si", "Ge", "Ge", "Ge", "Ge", "Ge", "Si", "Si", "Si", "Ge", "Ge", "Ge", "Ge", "Si", "Si", "Ge", "Ge", "Si", "Ge", "Si", "Ge", "Si", "Si", "Ge", "Ge", "Ge", "Si", "Ge", "Si", "Ge", "Si", "Si", "Si", "Ge", "Si", "Ge", "Ge", "Si"], "positions_A": [[-0.002, -0.002, 0.723], [1.923, 0.001, 2.168], [1.926, 1.923, 3.619], [-0.002, 1.921, 5.069], [0.001, 0.003, 6.531], [1.92, 0.001, 7.99], [1.921, 1.921, 9.446], [0.002, 1.922, 10.902], [0.001, 0.001, 12.355], [1.92, -0.001, 13.811], [1.918, 1.914, 15.271], [0.003, 1.915, 16.741], [-0.008, 3.842, 0.711], [1.924, 3.839, 2.155], [1.92, 5.758, 3.618], [0.004, 5.76, 5.081], [0.0, 3.838, 6.533], [1.92, 3.84, 7.99], [1.92, 5.761, 9.445], [0.001, 5.76, 10.903], [0.003, 3.841, 12.361], [1.92, 3.843, 13.825], [1.922, 5.769, 15.277], [-0.01, 5.768, 16.725], [3.841, -0.03, 0.707], [5.757, -0.012, 2.17], [5.756, 1.921, 3.612], [3.843, 1.921, 5.079], [3.84, 0.0, 6.534], [5.762, 0.0, 7.99], [5.762, 1.921, 9.447], [3.84, 1.922, 10.902], [3.842, 0.001, 12.357], [5.763, 0.004, 13.81], [5.765, 1.919, 15.274], [3.84, 1.915, 16.73], [3.847, 3.87, 0.695], [5.757, 3.853, 2.168], [5.762, 5.761, 3.635], [3.837, 5.76, 5.081], [3.841, 3.841, 6.536], [5.762, 3.841, 7.99], [5.762, 5.761, 9.446], [3.841, 5.76, 10.903], [3.839, 3.84, 12.362], [5.763, 3.837, 13.813], [5.762, 5.763, 15.255], [3.853, 5.768, 16.726], [7.66, -0.008, 18.144], [1.925, 7.649, 19.521], [1.918, 1.928, 20.931], [7.646, 1.923, 22.343], [0.007, 0.004, 23.798], [1.934, 0.029, 25.243], [1.95, 1.918, 26.668], [0.021, 1.921, 28.064], [-0.0, 3.85, 18.116], [1.925, 3.875, 19.505], [1.945, 5.754, 20.957], [0.026, 5.758, 22.355], [7.656, 3.836, 23.818], [1.933, 3.813, 25.242], [1.947, 5.765, 26.674], [7.667, 5.762, 28.088], [3.866, -0.001, 18.138], [5.76, 0.016, 19.515], [5.764, 1.897, 20.902], [3.876, 1.922, 22.331], [3.834, 7.66, 23.756], [5.748, 7.674, 25.215], [5.73, 1.948, 26.636], [3.821, 1.922, 28.061], [3.844, 3.843, 18.109], [5.76, 3.823, 19.51], [5.738, 5.786, 20.94], [3.818, 5.758, 22.344], [3.866, 3.863, 23.776], [5.747, 3.848, 25.216], [5.733, 5.733, 26.642], [3.853, 5.761, 28.084], [7.655, 0.002, 29.477], [1.933, 7.651, 30.83], [1.926, 1.917, 32.257], [7.647, 1.914, 33.661], [0.003, 3.84, 29.466], [1.934, 3.872, 30.843], [1.952, 5.765, 32.276], [0.019, 5.766, 33.656], [3.867, 0.005, 29.427], [5.747, 0.026, 30.833], [5.752, 1.894, 32.235], [3.872, 1.914, 33.675], [3.837, 3.837, 29.416], [5.748, 3.812, 30.833], [5.727, 5.788, 32.246], [3.822, 5.767, 33.669]]}, "run_times": ["r²SCAN+rVV10 relaxation of a strained layer in VASP, 2 runs (4 to 32 atoms): 154 to 1,713 s each on 16 vCPUs (AMD EPYC, Intel Xeon).", "r²SCAN and HSE06 levels of a strained layer in VASP, 2 runs (4 to 32 atoms): 197 to 2,712 s each on 16 vCPUs (AMD EPYC).", "r²SCAN levels of a strained layer, without and with spin–orbit coupling, in VASP, 2 runs (4 to 32 atoms): 65 to 920 s each on 16 vCPUs (AMD EPYC, Intel Xeon).", "r²SCAN relaxation of the superlattice in VASP (96 atoms): 1,446 s on 60 vCPUs (AMD EPYC)."]}